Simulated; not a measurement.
{"formula": "NaNb3O8", "space_group": "Ibam", "property": "electronic permittivity and Born charges", "method": {"name": "HSE06 perturbation theory, with the ions held, on the structure from r²SCAN", "program": "dft", "known_error": "In our tests of HSE06 on 19 crystals without moments, the electronic permittivity was typically 2% from the measured one, and at worst 35% too low."}, "notes": ["The indices and the reflectance, at normal incidence, hold well below the gap and above the vibrations, and the polarisability is by Clausius and Mossotti's relation. A single permittivity is a mean over directions, and the single index and the reflectance follow from the mean electronic permittivity. The principal indices are listed lowest first, and the birefringence is their spread.", "Tensors have x along a and y in the plane of a and b, and a Born tensor is that of the atom at its site's listed position, with a row for each direction of the field. An element's sites are numbered in the structure's order.", "The structure's stability wasn't tested in HSE06.", "The remaining notes are on the crystal's structure and ground state.", "A real form can lie above another if it is made at high pressure or temperature. DFT can also misrank two forms, as r²SCAN puts rutile above anatase, and hcp Co above bcc.", "The gap in r²SCAN is typically 20 to 30% too narrow, by our tests."], "values": {"electronic_permittivity": 5.23, "refractive_index": 2.29, "principal_refractive_indices": [2.274, 2.286, 2.301], "birefringence": 0.027, "reflectance_below_the_gap": 0.153, "electronic_polarisability_Å3_per_formula_unit": 18.7, "electronic_permittivity_tensor": [[5.22, 0, 0], [0, 5.29, 0], [0, 0, 5.17]], "born_charges_e": [{"site": "Na", "mean": 1.2, "tensor": [[1.2, 0, 0], [0, 1.37, 0], [0, 0, 1.05]]}, {"site": "Nb1", "mean": 7.08, "tensor": [[6.38, 0, 0], [0, 8.12, 0], [0, 0, 6.75]]}, {"site": "Nb2", "mean": 6.55, "tensor": [[7.22, -0.74, 0], [-1.36, 6.16, 0], [0, 0, 6.27]]}, {"site": "O1", "mean": -2.48, "tensor": [[-4.65, -0.31, 0], [-0.46, -1.51, 0], [0, 0, -1.28]]}, {"site": "O2", "mean": -2.58, "tensor": [[-2.04, -1.41, 0], [-1.42, -2.9, 0], [0, 0, -2.8]]}, {"site": "O3", "mean": -2.82, "tensor": [[-2.16, 1.27, 0.44], [1.47, -3.25, -1.08], [0.54, -1.14, -3.04]]}]}, "structure": {"cell": {"a": 7.35, "b": 10.272, "c": 7.089}, "sites": [["Na", "4a", 0, 0, 0.25], ["Nb", "4b", 0.5, 0, 0.25], ["Nb", "8j", 0.2467, 0.2371, 0], ["O", "8j", 0.0183, 0.1653, 0], ["O", "8j", 0.1038, 0.5789, 0], ["O", "16k", 0.1992, 0.3619, 0.1995]], "relaxed_in": "r²SCAN", "starting_structure": "a measured one from the Crystallography Open Database"}, "ground_state": {"method": "r²SCAN", "program": "dft", "energy_above_hull_meV_per_atom": 13, "magnetic_order": "none"}, "notes_on_the_results": {"notes": ["The remaining notes are on the crystal's structure and ground state.", "The crystal lies 13 meV per atom above another structure of this formula, one built by analogy with a form of LiNb₃O₈, in space group P2_1/c."]}, "run_times": {"this_property": ["HSE06 single point (24 atoms, 16 k-points): 9 s on 16 vCPUs (AMD EPYC).", "HSE06 DFPT permittivity and Born charges with their ground state (24 atoms, 16 k-points, further k-points of its own for the field's response): 1.7 min on 16 vCPUs (AMD EPYC).", "Together these used 29 vCPU-minutes."]}}